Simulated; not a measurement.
{"formula": "Ag2V4O11", "space_group": "C2/m", "property": "refractive index and optical absorption", "method": {"name": "r²SCAN by independent particles, moved to HSE06's gap, without excitons, local fields, phonons or spin–orbit coupling", "program": "dft", "known_error": "In our tests on 54 crystals with direct gaps over 1.2 eV, it missed the refractive index measured below the gap by 3% on average, while Abbe numbers were about a quarter too high, and absorption near the edge was often only half the measured."}, "notes": ["The onsets share the error of HSE06's gap. In our tests on nine compounds of Cu with an early transition metal, HSE06 was usually too wide, by 0.3 eV on average, and in two such oxides of Ag it was within 0.25.", "Coordinates of k are in the reciprocal axes of the conventional cell.", "The remaining notes are on the crystal's structure and ground state.", "r²SCAN puts Cu's and Ag's filled d levels too high, so such a compound's gap is typically 0.8 to 1.5 eV too narrow, and can close."], "caution": "Some of these results are doubtful; see the notes after them.", "structure": {"cell": {"a": 15.269, "b": 3.542, "c": 9.444, "beta": 127.24}, "sites": [["Ag", "4i", 0.1166, 0, 0.725], ["V", "4i", 0.1461, 0, 0.1497], ["V", "4i", 0.3662, 0, 0.5776], ["O", "2a", 0, 0, 0], ["O", "4i", 0.1653, 0, 0.4093], ["O", "4i", 0.178, 0, 0.0167], ["O", "4i", 0.3186, 0, 0.3582], ["O", "4i", 0.3465, 0, 0.7821], ["O", "4i", 0.5006, 0, 0.312]], "relaxed_in": "r²SCAN", "starting_structure": "a measured one from the Crystallography Open Database"}, "values": {"refractive_index_at_long_wavelengths": 2.49, "electronic_permittivity": 6.21, "refractive_index_at_589_nm": 2.83, "refractive_index_at_589_nm_by_polarisation": {"along c": 2.72, "along b": 2.74, "perpendicular to the bc plane": 3.02}, "birefringence_at_long_wavelengths": 0.104, "birefringence_at_589_nm": 0.294, "abbe_number": null, "onset_of_direct_absorption_at_1_per_μm_eV": 2.11, "onset_above_band_gap_eV": 0.22, "onset_of_direct_absorption_at_10_per_μm_eV": 3.26, "direct_absorption_at_589_nm_per_μm": 0, "efficiency_of_an_ideal_solar_cell_0.5_μm_thick_by_direct_absorption_percent": 14.6}, "ground_state": {"method": "r²SCAN", "program": "dft", "energy_above_hull_meV_per_atom": 4, "magnetic_order": "none"}, "notes_on_the_results": {"notes": ["Every transition is moved up by 1.11 eV, which makes the least direct gap 2.11 eV, as in HSE06. The band gap in HSE06 is 1.89 eV, and without phonons nothing is absorbed between the two.", "The transition across r²SCAN's least direct gap, at the zone-boundary point k = (0, 0, 0.5), is weak: its Kane energy 2|p|²/m is 0.08 eV, as a mean over polarisations. The first transition at that point whose mean Kane energy is 1 eV or more lies 2.69 eV higher.", "Some polarisation reaches 1 per μm at 2.11 eV, and at 2.48 eV all of them do, a spread of 0.37 eV.", "Up to 9 eV, the mean ε₂, smoothed, has peaks of 0.56 at 2.2 eV, 7.8 at 5.0 eV and 6.2 at 6.8 eV.", "The mean index rises by 0.0424 from 656 to 486 nm, for an Abbe number of 43.2, which doesn't count, since the crystal absorbs at or near those wavelengths.", "Sunlight (AM1.5G) offers 17.2 mA/cm² above the band gap of 1.89 eV, of which a film 500 nm thick on a mirror, with no reflection at its front, absorbs 10.1. With only the radiative loss of a perfect absorber with that gap, a film's efficiency would be 14.6%. That is as uncertain as the absorption near the edge.", "The shift exceeds the gap that it corrects, so the strength of the absorption near the edge is uncertain."]}, "run_times": {"this_property": ["HSE06 single point with band energies (17 atoms, 81 k-points, bands at 8 k-points): 4.0 min on 16 vCPUs (AMD EPYC).", "r²SCAN single point with independent-particle optics, 2 runs (17 atoms, 160 k-points): 25 s (1 k-point for the optics, 42 empty bands) and 16 min (67 empty bands) on 4 vCPUs (AMD EPYC).", "Together these used 2.2 vCPU-hours."]}}